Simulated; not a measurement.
{"formula": "Ba3SeO6", "space_group": "R-3", "property": "refractive index and optical absorption", "method": {"name": "r²SCAN by independent particles, moved to HSE06's gap, without excitons, local fields, phonons or spin–orbit coupling", "program": "dft", "known_error": "In our tests on 54 crystals with direct gaps over 1.2 eV, it missed the refractive index measured below the gap by 3% on average, while Abbe numbers were about a quarter too high, and absorption near the edge was often only half the measured."}, "notes": ["Coordinates of k are in the reciprocal axes of the conventional cell.", "The remaining notes are on the crystal's structure and ground state.", "The gap in r²SCAN is typically 20 to 30% too narrow, by our tests."], "structure": {"cell": {"a": 6.13, "c": 14.603}, "sites": [["Ba", "3a", 0, 0, 0], ["Ba", "6c", 0, 0, 0.2531], ["Se", "3b", 0, 0, 0.5], ["O", "18f", 0.0591, 0.4831, 0.2385]], "relaxed_in": "r²SCAN", "starting_structure": "a calculated one, made by putting other elements into a structure from the Materials Project or the Crystallography Open Database and relaxing it with the learned potential PET-OMat"}, "values": {"refractive_index_at_long_wavelengths": 1.93, "electronic_permittivity": 3.72, "refractive_index_at_589_nm": 1.96, "refractive_index_at_589_nm_by_polarisation": {"across c": 1.96, "along c": 1.95}, "birefringence_at_long_wavelengths": 0.012, "birefringence_at_589_nm": 0.013, "abbe_number": 43, "onset_of_direct_absorption_at_1_per_μm_eV": 5.21, "onset_above_band_gap_eV": 0.54, "onset_of_direct_absorption_at_10_per_μm_eV": 5.89, "direct_absorption_at_589_nm_per_μm": 0, "efficiency_of_an_ideal_solar_cell_0.5_μm_thick_by_direct_absorption_percent": 0.0}, "ground_state": {"method": "r²SCAN", "program": "dft", "energy_above_hull_meV_per_atom": 2, "magnetic_order": "none"}, "notes_on_the_results": {"notes": ["Every transition is moved up by 1.19 eV, which makes the least direct gap 4.67 eV, as in HSE06. That is also its band gap.", "The transition across r²SCAN's least direct gap, at the zone-boundary point k = (0, 0.5, 1), is forbidden or nearly so: its Kane energy 2|p|²/m is under 0.01 eV. No transition at that point up to 3.0 eV higher has a mean Kane energy of 1 eV.", "Direct absorption that is under 1 per μm, but can still matter in a thick piece, begins at the least direct gap of 4.67 eV.", "The polarisations' onsets lie close together: their spread, from where one reaches 1 per μm to where all do, is 0.02 eV.", "Up to 12 eV, the mean ε₂, smoothed by 0.1 eV, has 5 peaks, of which the lowest in energy and the most prominent are 1.9 at 6.2 eV, 7.0 at 8.3 eV, 5.3 at 10.2 eV and 4.6 at 11.3 eV.", "The onsets share the error of HSE06's gap. In our tests on crystals other than halides to which it gave 4 to 6 eV, HSE06 missed 14 measured band gaps by 0.4 eV on average, nearly always too narrow, and 28 edges of absorption by as much, either way."]}, "run_times": {"this_property": ["HSE06 single point with band energies (10 atoms, 3×3×3 k-mesh, bands at 3 k-points): 9 s on 16 vCPUs (AMD EPYC).", "r²SCAN single point with independent-particle optics, 2 runs (10 atoms, 5×5×5 k-mesh): 10 s (1 k-point for the optics, 33 empty bands) and 4.2 min (49 empty bands, k·p interpolation between the k-points) on 4 vCPUs (AMD EPYC).", "Together these used 20 vCPU-minutes."]}}